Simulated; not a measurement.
{"formula": "RhSb", "space_group": "Pnma", "property": "vacancy", "of": {"defect": "Sb vacancy", "charge": 0}, "method": {"name": "r²SCAN supercell, relaxed in a fixed cell", "program": "dft", "known_error": "In 25 pure metals the vacancy's energy was 0.3 eV from the measured one on average and up to 1.1 eV off; no alloy or metallic compound was checked, and of magnetic compounds only two oxides, whose O vacancies were 0.3 and 0.9 eV too high."}, "notes": ["It is in a supercell of 48 atoms that repeats every 9.6 Å.", "In the compound the chemical potential of Sb is at most its element's, and wherever it is lower, the vacancy costs less by as much.", "The values leave out spin–orbit coupling."], "caution": "Some of these results are doubtful; see the notes after them.", "structure": {"cell": {"a": 5.994, "b": 3.884, "c": 6.4}, "sites": [["Rh", "4c", 0.0051, 0.25, 0.1961], ["Sb", "4c", 0.1978, 0.25, 0.5905]], "relaxed_in": "r²SCAN", "starting_structure": "a measured one from the Crystallography Open Database"}, "values": {"formation_energy_with_its_atom_put_in_its_element_eV": 2.08, "the_same_with_no_atom_moved_eV": 2.66, "element_as": "rhombohedral Sb (space group R-3m)", "change_of_net_moment_muB": 0.0}, "ground_state": {"method": "r²SCAN", "program": "dft", "energy_above_hull_meV_per_atom": 0, "magnetic_order": "none"}, "notes_on_the_results": {"notes": ["The energy with no atom moved is rough, since it adds the gain by relaxing as found on the relaxation's coarser k-points.", "Relaxing moves the nearest atoms: 6 Rh by 0.09 Å outwards on average.", "The final run's finer k-points raised the vacancy's energy by 0.10 eV, which is included. A learned potential (PET-OMat) gave DFT its first guess, and found no other low minimum by pushing the atoms around this vacancy."]}, "run_times": {"this_property": ["The learned potential PET-OMat, relaxations of a supercell with a vacancy (47 atoms, 1 defect position): 23 s on 16 vCPUs (AMD EPYC).", "r²SCAN relaxation in a fixed cell, 2 runs (18 k-points): 95 s (48 atoms, 4 steps) and 98 s (47 atoms, 6 steps) on 16 vCPUs (Intel Xeon).", "r²SCAN single point, 3 runs (47 atoms): from 1.8 min (18 k-points, spin-polarised) to 5.4 min (180 k-points) on 16 vCPUs (Intel Xeon), summing to 11 min.", "r²SCAN single point, 3 runs: from 15 s (8 atoms, 108 k-points) to 2.2 min (8 atoms, 1,080 k-points) on 4 vCPUs, summing to 3.4 min.", "Together these used 4.2 vCPU-hours.", "Its runs, timed or not, include those on the perfect crystal, but not any shared ones behind its element's energy."]}}